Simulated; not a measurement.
{"film": "amorphous In–Ga–Zn oxide (In:Ga:Zn = 1:1:2)", "defect": "one F in place of an O", "series": "F atoms in place of O in amorphous In–Ga–Zn oxide (In:Ga:Zn = 1:1:2), from site to site", "method": "Plane-wave PAW DFT in our DFT code, at the one k-point (¼, ¼, ¼) and at the film's own fixed lattice. r²SCAN found the structures, with the middle of a smooth cutoff at 330 eV in the searches and then at 540 eV. HSE06, DD-PBE0 and HISS are single points at those structures, at 510 eV. DD-PBE0 has 1/ε∞ = 0.28 of exact exchange, by the film's calculated ε∞, and HISS is a double range-separated hybrid. An even number of electrons was relaxed without spin, and then tested for a lower magnetic state in r²SCAN, but not in the hybrids. \"HSE06, relaxed\" is no single point, but has each structure converged again in HSE06. At each charge DFT relaxed starting structures about the site. Where a first round of those gave a form of the wanted sort, with an even number of electrons, a learned potential proposed more. The lowest form of that sort was taken, which needn't be the lowest in the cell. Where hops were searched, it then settled, step by step, into any lower minimum that it reaches with its charge kept, either over less than 0.2 eV or, if that minimum is no hop away, by a way no higher than its lowest hop. The film wasn't annealed about it. At +1 it's the ion F⁻ at the chosen O's site, or within 2.5 Å of it. At −1, r²SCAN searched for a form that traps two further electrons on metals, of which one lies within 4.2 Å of that site or of the ion. Where there is none, or the level (+1/−1) lies over the conduction edge, it's a shallow donor as far as this search shows, and any such trap is at most metastable. Its starts had the ion at or beside its site, so that form and level are for an ion that has had no time to diffuse away. Parting into a neutral vacancy and a distant ion is often lower, and is estimated apart, where both were calculated. That adds the vacancy's formation energy to that of the added ion that is its cell's lowest in r²SCAN, with no interaction or barrier. Charge 0 wasn't searched, since all three traps of one electron that we tested gave it to the band in a larger cell. A formation energy has the Fermi level at the same method's conduction edge, counts F from ½F₂ and O from ½O₂ at rest, and has Kumagai and Oba's correction for a charge's images. A level (q/q′) is the Fermi level at which those charges' lowest forms tie. Unless they say otherwise, levels are counted from the same method's conduction edge in the perfect cell, with its atoms at rest, so a positive one is in the band. The valence edge is that cell's highest filled level, and a level under it means that the holes would rather be in the band. Two charges' forms may lie at different places, and what is calculated from both then includes the energy of that move. The edges are from a 2×2×2 mesh through Γ. Electrons that spread over more than a quarter of the atoms are the band's, and give no value. Atoms' charges and spins, lengths and harmonic wavenumbers are r²SCAN's, the last with all but the defect's own atoms held. A free energy adds the ideal gases, those atoms' modes and an O₂'s spin states, less the chosen O's three modes for each O of the film that those atoms include or replace, and no other change in the film's vibrations or edges. To see whether the glass itself had relaxed, each of r²SCAN's forms was undone and relaxed, which can miss a gain. A form one hop away wasn't, and may include one. It's the end of a hop that was recorded, and others may end lower. In, Ga and Zn count as bonded to O, F or N within 2.65, 2.35 and 2.5 Å, and to Cl within 0.35 more. Two anions are bonded within 2.1 Å, or 2.3 with Cl. A metal's count of O leaves out an added O₂. Its bond to O is broken or made if it passes that length by 0.15 Å on both sides. Coordinates are in Å from the middle of the defect's anions, or from the O that has most of a lone hole, as are a form's distances to the chosen site and to other forms. The film's change leaves out any atom that is added or taken out, with its bonds.", "film's_making": "The film is modelled by 8 cubic, periodic and stoichiometric cells of 162 atoms, with no surface and no hydrogen of their own. A learned potential cooled each from a melt, at 30 K/ps from 1,900 to 700 K, at no pressure. Most compositions were cooled more slowly, but those like this one then tend to crystallise. r²SCAN relaxed the cells to zero pressure, though a cube keeps a shear stress of about 1 GPa, and aged them: it put a vacancy (neutral, and +2) or a proton at each O, or a hydride beside each metal atom, relaxed, undid that and relaxed again, and kept any form that was over 0.04 eV lower with no O–O or metal–metal bond. A wider search can still find lower ones. A sputtered or ALD film isn't made so, and its structure may differ.", "known_errors": "At 30 sites of ten such defects in three compositions, r²SCAN's search was repeated with up to twice the starts and other random shakes. Of their 55 forms, 51 kept their energy within 0.05 eV. The other four differed by 0.3 to 0.5 eV (20 to 35% of r²SCAN's mean gap), two each way, so a search can miss a lower form. The two that fell were among the five traps beside F or Cl, so the level (+1/−1) may well be too high, there by 0.15 eV. In cells four times as large, relaxed again in r²SCAN at the lower cutoff and with no new search, 55 formation energies moved by 0.13 eV, and 39 levels by 0.12 (root mean squares; both about 9% of that gap). Those of charged added O, of two holes and of two trapped electrons moved by up to 0.5. At the same structures, 16 r²SCAN levels differed in VASP by 0.04 eV, and 47 formation energies by 0.08 (root mean squares; 3 and 6% of that gap). From each method's conduction edge, 27 two-electron levels of added O, and of N, F or Cl in an O's place, lay on average 0.60 eV higher in r²SCAN than in the RPA with G₀W₀'s edge, and 0.42 higher in HSE06 (20 and 14% of G₀W₀'s gap). DD-PBE0's and HISS's differed from the RPA's by 2 and 4% of it (root mean squares).", "lab_check": "No energy or level of this defect in an amorphous film was compared with a measurement, so those and their trends with composition are unchecked. In crystals, the enthalpies of making ZnF₂ and GaF₃ from their metals' oxides and F₂, with O₂ given off, were compared with measured ones, at 298 K and with r²SCAN's harmonic modes. HSE06's were 2.5% off (0.05 eV for each F; a root mean square), within our bar of 0.2 eV, r²SCAN's and DD-PBE0's 3%, and HISS's 6%. In crystalline In₂O₃ and ZnO, r²SCAN's search found no form that traps further electrons. That agrees with measured films of In₂O₃ and (Mg,Zn)O, in which F is a shallow donor, though most of their F gives no carrier. HSE06's gap of amorphous InGaZnO₄ is 21% under measured ones, and DD-PBE0's and HISS's are 8 to 9% over.", "cell": {"atoms": "In18 Ga18 Zn36 O90", "side_Å": 12.83, "film's_density_g/cm³": 5.67}, "site": "cell 5, site 81 (InGaZn2), an O that was chosen at random, apart from its cell's others", "that_O_in_the_perfect_film": {"its_metals_(and_how_many_O_each_has)": "Zn at 1.94 Å (4 O), Zn at 2.00 Å (4 O), In at 2.12 Å (5 O), Ga at 2.14 Å (5 O)", "Bader_charge_e": -1.28, "electron's_potential_energy_over_the_mean_at_O_eV": -0.39, "atoms_within_3.5_Å_of_it_xyz": "O 0.00 0.00 0.00; Zn -0.58 -1.82 -0.34; Zn -1.70 0.74 -0.75; In 1.73 0.58 -1.07; Ga 0.33 1.36 1.62; O 1.16 2.35 0.23; O 0.64 -0.07 2.82; O -1.25 2.27 1.37; O -1.10 -2.47 1.54; O -1.09 2.47 -1.69; O 0.58 -2.71 -1.60; O 1.05 0.76 -3.01; O -3.26 0.50 0.32; Zn -1.16 -1.22 2.99"}, "cell's_gap_eV": {"r²SCAN": 1.43, "HSE06": 2.56, "DD-PBE0": 3.55, "HISS": 3.47, "HSE06, relaxed": 2.6}, "calculated_static_permittivity_in_the_correction": 11.5, "charges": [{"charge": "+1", "starting_structures": "23", "it_is": "a fluoride ion", "its_anions": [{"atom": "F", "its_metals_(and_how_many_O_each_has)": "Zn at 2.05 Å (4 O), Zn at 2.09 Å (3 O), In at 2.21 Å (4 O)", "Bader_charge_e": -0.8}], "from_the_chosen_site_Å": 0.45, "film's_change": {"furthest_move": "Zn by 1.02 Å", "move_over_0.5_Å": "3 Zn and 2 O", "bonds_broken": "2 Zn–O", "bonds_made": "3 Zn–O"}, "atoms_within_3.5_Å_xyz": "F 0.00 0.00 0.00; Zn -1.73 1.02 -0.41; Zn -0.64 -1.99 0.08; In 1.88 0.87 -0.78; O 1.27 2.40 0.59; Ga 0.53 1.76 2.18; O 0.67 -2.56 -1.22; O -1.12 2.29 1.59; O -0.41 -2.26 1.94; O 1.11 1.03 -2.66; O -1.01 2.69 -1.34; O 0.88 0.19 3.12; O -2.28 0.52 -2.36; O -3.22 0.74 0.69; Zn 2.41 -2.36 -0.31; O -2.28 -2.39 -0.79; O 3.18 -0.76 -0.94", "its_own_atoms'_wavenumbers_cm⁻¹": [342, 300, 179], "formation_energy_eV": {"r²SCAN": -0.75, "HSE06": -0.51, "DD-PBE0": -0.12, "HISS": -0.24, "HSE06, relaxed": -0.49}, "of_which_the_images'_correction_in_r²SCAN_eV": 0.12, "to_add_for_a_free_energy_eV": {"against": "1 bar of F₂ and 0.2 bar of O₂", "100 °C": -0.07}}, {"charge": "−1", "starting_structures": "44, of which 27 shared their charge with a band, or had no bond to hold it", "it_is": "a fluoride ion, with two electrons trapped near it", "its_anions": [{"atom": "F", "its_metals_(and_how_many_O_each_has)": "Zn at 2.05 Å (4 O), In at 2.10 Å (4 O), Zn at 2.43 Å (4 O), Zn at 2.47 Å (3 O)", "Bader_charge_e": -0.81}], "trapped_electrons": {"of_the_highest_filled_level": "Zn with 3 O has 19% (and gains 0.52 e), Zn with 3 O has 17% (and gains 0.41 e), In with 4 O has 6% (and gains 0.09 e)", "closest_of_those_metals": "Zn–Zn at 2.39 Å, against 2.83 in the perfect film"}, "from_the_chosen_site_Å": 1.66, "film's_change": {"furthest_move": "Zn by 0.90 Å", "move_over_0.5_Å": "2 Zn and 1 O", "bonds_broken": "2 Zn–O", "bonds_made": "3 Zn–O"}, "atoms_within_3.5_Å_xyz": "F 0.00 0.00 0.00; Zn 0.82 -0.68 1.75; In 0.21 1.16 -1.74; Zn 0.92 -1.88 -1.23; Zn -2.00 -0.93 -1.11; O -0.71 0.67 2.33; O 0.82 -2.43 0.71; O 1.77 -0.36 -1.98; Ga -0.98 2.19 1.28; O -0.33 2.82 -0.36; O 2.56 0.25 1.28; O -2.19 -1.80 0.81; O -0.80 -2.04 -2.20; Ga -0.91 -3.20 0.88; Zn -2.47 -0.58 2.33; O 2.06 2.27 -1.61; In 3.34 0.49 -0.80", "its_own_atoms'_wavenumbers_cm⁻¹": [433, 224, 178], "trapped_electrons'_Kohn–Sham_level_from_the_conduction_edge_eV": {"r²SCAN": -0.2, "HSE06": -0.73, "DD-PBE0": -1.57, "HISS": -1.15, "HSE06, relaxed": -0.82}, "formation_energy_eV": {"r²SCAN": 0.75, "HSE06": 0.61, "DD-PBE0": 0.23, "HISS": 0.42, "HSE06, relaxed": 0.59}, "of_which_the_images'_correction_in_r²SCAN_eV": 0.06, "to_add_for_a_free_energy_eV": {"against": "1 bar of F₂ and 0.2 bar of O₂", "100 °C": -0.07}}], "between_the_charges'_forms_in_r²SCAN_Å": {"+1 and −1": 1.8}, "levels_from_the_conduction_edge_eV": {"(+1/−1)": {"r²SCAN": 0.75, "HSE06": 0.56, "DD-PBE0": 0.17, "HISS": 0.33, "HSE06, relaxed": 0.54}}, "stablest_of_these_charges_at_the_conduction_edge,_before_any_hop": {"r²SCAN": "+1", "HSE06": "+1", "DD-PBE0": "+1", "HISS": "+1", "HSE06, relaxed": "+1"}, "those_methods_agree_on_it": true, "formation_energy_of_this_site's_bare_vacancy,_before_any_settling_elsewhere,_by_charge_eV": {"+2": {"r²SCAN": 4.24, "HSE06": 4.57, "DD-PBE0": 5.46, "HISS": 5.6, "HSE06, relaxed": 4.59}, "0": {"r²SCAN": 3.58, "HSE06": 3.4, "DD-PBE0": 3.46, "HISS": 3.77, "HSE06, relaxed": 3.39}}, "energy_of_filling_it_from_½F₂,_with_electrons_at_the_conduction_edge_eV": {"from charge 0 to +1": {"r²SCAN": -4.33, "HSE06": -3.91, "DD-PBE0": -3.58, "HISS": -4.01, "HSE06, relaxed": -3.88}, "from charge +2 to +1": {"r²SCAN": -5.0, "HSE06": -5.08, "DD-PBE0": -5.57, "HISS": -5.84, "HSE06, relaxed": -5.08}}, "if_it_parts_into_that_vacancy_and_a_distant_ion": {"added_ions_compared_in_this_cell": 2, "formation_energy_of_the_lowest_at_−1_eV": {"r²SCAN": -3.37, "HSE06": -3.38, "DD-PBE0": -3.84, "HISS": -4.01, "HSE06, relaxed": -3.4}, "its_sum_with_the_neutral_vacancy's_eV": {"r²SCAN": 0.21, "HSE06": 0.02, "DD-PBE0": -0.38, "HISS": -0.24, "HSE06, relaxed": -0.01}, "that_sum_over_the_searched_form_at_−1_eV": {"r²SCAN": -0.54, "HSE06": -0.6, "DD-PBE0": -0.61, "HISS": -0.66, "HSE06, relaxed": -0.6}, "level_(+1/−1)_with_that_sum,_from_the_conduction_edge_eV": {"r²SCAN": 0.48, "HSE06": 0.27, "DD-PBE0": -0.13, "HISS": 0.0, "HSE06, relaxed": 0.24}}, "notes": ["At charge +1, the film doesn't go back once the defect is undone, but in r²SCAN stays 0.05 eV over where it began.", "At charge −1, in r²SCAN, the highest filled level lies over the conduction edge or within 0.3 eV of it, so in a larger cell the band may take its electrons.", "In r²SCAN, HSE06, DD-PBE0, HISS and relaxed HSE06 it's a shallow donor here, unless the ion can leave its site behind, and this form at −1 is at most metastable."], "note_on_the_runs": "A run of rough relaxations has up to four, with the time of all and the steps of the longest.", "run_times": ["rough r²SCAN relaxations of a search, in our DFT code, 28 runs (162 atoms): 126 to 3,830 s each on 4 vCPUs (AMD EPYC, Intel Xeon).", "relaxations with a learned potential, and not DFT (162 atoms): 6 s on one shared H100.", "r²SCAN relaxation and single point, in our DFT code, 4 runs (162 atoms): 205 to 504 s each on 8 vCPUs (AMD EPYC, Intel Xeon).", "single points in HSE06, DD-PBE0, HISS, with the search for lower states, in our DFT code, 2 runs (162 atoms): 43 to 62 s each on one H100.", "HSE06 relaxation and single point, in our DFT code, 2 runs (162 atoms): 25 to 35 s each on one H100.", "r²SCAN force constants by finite differences, in our DFT code, 3 runs (162 atoms): 152 to 388 s each on 8 vCPUs (AMD EPYC, Intel Xeon).", "the molecule F₂ in each method, with its modes, in our DFT code (2 atoms): 385 s on 8 vCPUs (Intel Xeon).", "the molecule O₂ in each method, in our DFT code (2 atoms): 54 s on one H200.", "rough r²SCAN relaxations of a search, in our DFT code (162 atoms): 54 s on 8 vCPUs (AMD EPYC).", "single points in HSE06, DD-PBE0, HISS, with the search for lower states, in our DFT code (162 atoms): 36 s on one H200.", "HSE06 relaxation and single point, in our DFT code (162 atoms): 22 s on one H200.", "single points in r²SCAN, HSE06, DD-PBE0, HISS, with the search for lower states, in our DFT code (162 atoms): 134 s on one H200.", "single points in HSE06, with the search for lower states, in our DFT code (162 atoms): 33 s on one H200."]}